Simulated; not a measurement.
{"material": "amorphous SiO₂/largely crystalline HfO₂ with an oxide layer of 50% Mg and 50% V, at 3.6×10¹⁴ cations/cm²", "family": "thinner and thicker dipole layers between amorphous silica and largely crystalline hafnia", "design": {"dopant": "V", "codopant": "Mg", "share": 50, "cations": 4}, "added_cations_1e14_per_cm2": {"Mg": 1.81, "V": 1.81}, "method": "Learned potentials made this structure. NEP89 quenched the two films, and PET-MAD relaxed them, and then, with every mass set to 25 u, melted the middle of the stack at 5000 K, held it at 3200 K for 4.5 ps, cooled it to 1400 K in 9 ps and then to 100 K, and relaxed it. r²SCAN in our DFT code at 500 eV (PAW, Γ point, dipole correction) then relaxed it for up to 12 steps, towards 0.12 eV/Å. Atoms tagged 0 stayed where the potentials put them, and those tagged 2 moved as one body. The undoped stacks' and crystalline oxides' values were calculated beforehand in our DFT code, with the same PAW files. A threshold shift is the vacuum step of a blank, which is the same stack with a layer of HfO₂, less this stack's. The blank's layer has as many cations as this one. What HSE06 adds to the blank is taken from a blank with eight. No cell was tested for whether bonds still join the silica to the hafnia.", "check_against_measurements": {"summary": "At these doses this method failed its check, on La, Al and Y. With 4 cations their shifts from the blank were 0.165 V off (root mean square), where predicting no shift gives 0.166, and with 12 they were 0.37 V off, against 0.29. From the stack with no layer, which wasn't the check's zero, they were 0.05 and 0.20 V off. At both doses the three came out in the measured order, and differences between them were 0.04 and 0.31 V off, against 0.26 and 0.47 for predicting none. The measured values were interpolated or scaled from other doses. The other elements, and the gap, thickness and energy, are unchecked.", "properties": {}}, "limits": "There is no silicon channel, gate metal or fixed charge, and the layer was put at the interface by hand. The potentials have no explicit long-range electrostatics. PET-MAD's energies favour large dipoles more than r²SCAN's do, so it probably exaggerates differences between layers. The slab's free faces can set its gap. The melt's height is fixed by an assumed volume for each oxide, which the added thickness mostly repeats.", "zero_of_the_shifts": "The blank only adds HfO₂ to HfO₂, which should shift nothing, yet its vacuum step lies 0.21 ± 0.05 V from that of the stack with no layer, for an unknown cause. So the zero of these shifts is unsure by about that much, and those from the blank were mostly more negative than the measured ones. This layer's mean shift is negative from the blank and positive from the stack with no layer, so the calculation doesn't show which way it moves a threshold.", "cells": 125, "threshold_shift_V": {"mean": -0.188, "standard_error": 0.069}, "added_thickness_angstrom": {"mean": 1.318, "standard_error": 0.022}, "slab_gap_r2SCAN_plus_HSE06_opening_eV": {"mean": 3.266, "standard_error": 0.064}, "energy_per_cation_from_crystalline_oxide_eV": {"mean": 0.086, "standard_error": 0.064}, "single_cells_shifts_V": [-0.62, 0.38, 0.8, 0.7, 0.02, 0.24, 0.09, 1.15, -0.95, -0.31, -0.86, 0.79, -1.19, -0.66, -0.0, -0.5, 0.5, -0.44, 0.51, 0.36, -0.28, -0.76, -0.62, 0.4, -0.03, -0.39, 0.86, -1.19, -0.98, 1.96, -0.0, 0.58, -0.91, -0.3, -0.14, 0.5, -1.48, -1.08, -0.68, -0.87, 1.56, -0.72, 0.22, 0.21, -0.22, 1.23, -0.93, -0.8, -0.38, -0.09, -1.13, -1.65, 0.85, -0.46, -0.16, -0.05, -1.4, 0.12, -1.16, 0.48, 0.81, -0.38, -0.68, -0.44, 0.8, 0.94, -1.21, 0.81, -0.29, -0.67, 0.09, -0.14, 0.97, 0.43, -0.13, 0.85, 1.69, 0.19, -2.08, -0.14, -0.68, -0.02, -1.43, -0.37, -1.3, -1.31, 0.67, -1.74, -1.04, 1.6, -0.73, -0.42, 0.49, 0.42, -1.3, 0.13, -0.34, -0.62, -0.37, -0.07, -0.44, -0.03, -1.32, 0.43, -0.47, 0.16, 0.29, 0.52, -0.88, -0.97, 0.36, -0.38, 1.23, 0.05, -0.54, -0.52, -1.14, -0.0, -0.82, 0.25, -0.26, -0.52, -0.51, -0.51, -0.51], "report": "Means over 125 cells, each ± its standard error. Learned potentials melted, quenched and relaxed them, and r²SCAN relaxed their middles further.\nLeft out: 3 because the gap was under 0.2 eV.\nThreshold shift from the blank: −0.19 ± 0.07 V. Single cells scatter by 0.77 V, with quartiles of −0.68, −0.28 and +0.36 V.\nThat is a dipole of −0.14 ± 0.05 D for each added cation, counted positive where the hafnia's side is positive.\nFrom the stack with no layer, the shift would be +0.02 ± 0.07 V. At this dose that zero came nearer the measurements, on the three elements that were compared. The two zeros give opposite signs here.\nFormal ionic charges on the same atoms, with no electronic screening, would give −0.81 ± 0.29 V from the blank.\nIn 4 of the cells, HSE06 at fixed atoms moves the shift by +0.01 ± 0.01 V. That isn't included.\nMeasured with Mg alone, in other stacks: −0.2 V (Ritzenthaler et al., ICICDT 2015) and −0.5 V (Sato et al., VLSI Symposium 2008), both at unknown doses.\nNo measured shift was compared for V.\nMg: effective coordination number 4.1, with Mg–O bonds of 2.02 Å. Of its oxygens, 49% also bind Si and 59% Hf. Its depths have a standard deviation of 2.0 Å.\nV: effective coordination number 3.9, with V–O bonds of 1.72 Å. Of its oxygens, 23% also bind Si and 67% Hf. Its depths have a standard deviation of 1.5 Å.\nAgainst the stack with no layer, Si–O–Si bridges change by −1.1 ± 0.2 a cell, and oxygens on just one Si by +2.3 ± 0.4. Against the blank, whose HfO₂ itself opens about two bridges, they change by +0.4 ± 0.2 and −0.8 ± 0.3.\nThickness added to the stack with no layer: +1.32 ± 0.02 Å. The melt was held 1.23 Å taller, by an assumed 33.9 Å³ for each added cation with its oxygen, so this thickness mostly repeats an input.\nGap of the whole slab: 3.27 ± 0.06 eV, against 5.13 in the blank. It is r²SCAN's mean of 2.05 eV, plus the 1.22 eV that HSE06 adds in 4 of the cells.\nIn r²SCAN the highest filled state lies 95% on O, with 37% in the two unmelted outer layers. In r²SCAN the lowest empty state lies 70% on V, 26% on O, with 0% in the two unmelted outer layers. A state's shares are as our DFT code divides it among the atoms, and another division would give other shares.\nEnergy to take in a cation from MgO (space group 225, relaxed in r²SCAN in VASP) and V₂O₅ (space group 59, relaxed in r²SCAN in VASP): +0.09 ± 0.06 eV. It includes what the fast quench leaves in the glass.\nThe blank's layer has as many cations as this one. What HSE06 adds to the blank is taken from a blank with eight. No cell was tested for whether bonds still join the silica to the hafnia.\nr²SCAN's root mean square force on the melted atoms was 0.18 eV/Å before it relaxed them. The largest force left in a cell has a median of 0.10 eV/Å, and is at most 1.86.", "run_times": ["melt and quench of 2 cells with the learned potential PET-MAD, 64 runs (155 atoms): 1,816 to 5,618 s each on 4 vCPUs (AMD EPYC, Intel Xeon).", "r²SCAN relaxation in our DFT code, 128 runs (155 atoms): 90 to 798 s each on 16 vCPUs (AMD EPYC, Intel Xeon).", "HSE06 single point in our DFT code, 4 runs (155 atoms): 434 to 780 s each on 16 vCPUs (AMD EPYC)."]}